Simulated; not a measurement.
{"formula": "PuPd", "space_group": "Pnma", "property": "orbital make-up of the electronic states", "method": {"name": "r²SCAN, with Löwdin's projections of the states", "program": "our DFT code", "known_error": "In our tests on 61 crystals, our DFT code and VASP agreed within 0.05 eV on a centre and 1 point on a share nine times in ten, but another choice of orbitals often changes a share by 10 to 60% of itself, and typically moves a centre by 0.1 eV, or by 0.3 for an early metal's d and 0.7 for a metal's p."}, "notes": ["Our DFT code projects the states on free atoms' orbitals, made orthogonal by Löwdin's method, and our own script averages over energy, so counts and shares are approximate.", "A shell's centre is the mean energy of the middle 80% of its filled states, over all its element's atoms, and its marks are the means around their 10% and 90% points. Its count includes its share of the bonds, so a formally empty shell has one too.", "Energies are from the Fermi level, and states are counted down to −12 eV, or −17 for Pu 6d. A shell may have gaps between its marks, so its centre is a mean and needn't be a level. Weight in a distant band can pull a mark far out, and the centre too.", "In reality the 5f states of Pu are much changed by spin–orbit coupling and by correlation, which are left out, so their figures are only a rough guide.", "Densities of states are of both spins, and are converged to about 5%, except beside narrow peaks and in dips. Those at the Fermi level are averaged over about 0.1 eV, so beside a steep edge they take in its tail.", "The rest of the states lies in shells that aren't named, such as most elements' outer s, or in no orbital, as between the atoms. Most metals' empty p shells aren't projected on, so their neighbours' counts and shares take in part of that weight.", "The d shell of Pu is wide enough to take in part of the neighbours' states, so its weight in the filled states and at the Fermi level can be too high.", "The remaining notes are on the crystal's structure and ground state.", "A real form can lie above another if it is made at high pressure or temperature. DFT can also misrank two forms, as r²SCAN puts rutile above anatase, and hcp Co above bcc.", "A partly filled 5f shell has several states in r²SCAN, and a calculation can end in one that is up to 0.1 eV per atom above the lowest, with another gap and another ranking of the magnetic orders. In our tests, r²SCAN's volumes for metals with moments on plutonium ran from 6% too small to 10% too large.", "The ground state's moments on plutonium are the spins alone, without the orbital moments that spin–orbit coupling brings. The real moments on plutonium, and their order, may be quite different, and in many such metals they vanish.", "DFT can miss strong correlation in the 5f bands of plutonium, so the real states at the Fermi level may be quite different.", "r²SCAN can give a metal moments that are too large, or that the real one lacks, and can choose the wrong order."], "caution": "The crystal's structure or ground state is in some doubt; see the notes after the results.", "structure": {"cell": {"a": 7.253, "b": 4.487, "c": 5.749}, "sites": [["Pu", "4c", 0.1797, 0.25, 0.1447], ["Pd", "4c", 0.044, 0.25, 0.6486]], "relaxed_in": "r²SCAN", "starting_structure": "a measured one from the Crystallography Open Database"}, "values": {"filled_shells": {"Pu 6d": {"electrons_per_atom": 2.1, "centre_eV": -2.43, "lower_mark_eV": -4.4, "upper_mark_eV": -0.4}, "Pu 5f": {"electrons_per_atom": 5.3, "centre_eV": -1.07, "lower_mark_eV": -2.1, "upper_mark_eV": -0.4}, "Pd 4d": {"electrons_per_atom": 9.2, "centre_eV": -3.53, "lower_mark_eV": -4.4, "upper_mark_eV": -2.4}}, "states_at_the_fermi_level_per_eV_per_atom": 1.19, "mean_states_per_eV_per_atom_in_ranges_from_the_fermi_level": {"−1.5 to 0 eV": 1.88, "−0.3 to 0 eV": 0.98, "0 to 0.3 eV": 1.79, "0 to 1.5 eV": 1.29}, "shares_at_the_fermi_level_percent": {"Pu 5f": 56, "Pu 6d": 29, "Pd 4d": 6, "the rest": 9}, "states_at_the_fermi_level_per_eV_per_atom_of_its_element": {"Pu 6d": 0.69, "Pu 5f": 1.33, "Pd 4d": 0.13}}, "ground_state": {"method": "r²SCAN", "program": "our DFT code", "energy_above_hull_meV_per_atom": 12, "magnetic_order": "ferromagnetic", "kind_of_order_is_decided_in_this_method": false}, "notes_on_the_results": {"notes": ["Within 1.5 eV of the Fermi level the density of states, per eV and atom and averaged over about 0.1 eV, is highest (3.25) at −1.30 eV. It stays above half of that from −1.63 to −1.07 eV, which reaches beyond those 1.5 eV. Within 1.5 eV of the Fermi level it is lowest (0.76) at +0.90 eV.", "The remaining notes are on the crystal's structure and ground state.", "The crystal lies 12 meV per atom above another structure of this formula, one built by analogy with a form of SmPd, in space group Cmcm.", "The magnetic order is undecided, since the lowest states are too close to rank with confidence."]}, "run_times": {"this_property": ["Our DFT code, r²SCAN single point with density of states (8 atoms, 240 k-points, 1,620-point k-mesh for the density of states, spin-polarised): 5.0 min on 16 vCPUs (AMD EPYC)."]}}